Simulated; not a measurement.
{"formula": "CeMgN2", "space_group": "Pnma", "property": "relaxed structure and formation energy", "method": {"name": "r²SCAN", "program": "dft", "known_error": "On compounds other than oxides and halides in our tests, it missed measured formation enthalpies by 0.06 eV per atom and volumes by 1.6% on average. Its competing phases and elements may have used any of our builds. Put on one zero, their energies agreed within 0.13 meV per atom in nine of ten, but about one magnetic run in fifty ended in another state."}, "notes": ["A learned potential took the relaxation's first steps, and DFT finished it. No distortion of lower symmetry was looked for, except any that an order of spins or orbitals brings, so the crystal may be unstable against one.", "The hull is built from a list of measured and predicted phases of these elements, in the same method. Most of those were relaxed by a learned potential and then loosely by DFT, which in a few left the potential's cell as it was.", "A label such as N1 counts that element's sites, in the structure's order.", "The formation energy is relative to fcc Ce, hcp Mg and N₂ molecules."], "caution": "Some of these results are doubtful; see the notes after them.", "structure": {"cell": {"a": 5.658, "b": 3.357, "c": 11.032}, "sites": [["Ce", "4c", 0.0951, 0.25, 0.1424], ["Mg", "4c", 0.3989, 0.25, 0.8987], ["N", "4c", 0.1243, 0.25, 0.7573], ["N", "4c", 0.2537, 0.25, 0.4942]], "relaxed_in": "r²SCAN", "before_relaxation": {"source": "a guess, made by putting other elements into another crystal's structure, and relaxing or resizing it with learned potentials", "space_group": "Pnma", "cell": {"a": 5.656, "b": 3.362, "c": 11.044}, "sites": [["Ce", "4c", 0.0961, 0.25, 0.1422], ["Mg", "4c", 0.3972, 0.25, 0.8985], ["N", "4c", 0.1202, 0.25, 0.7581], ["N", "4c", 0.2531, 0.25, 0.4945]]}}, "values": {"formation_energy_eV_per_atom": -1.321, "energy_above_hull_meV_per_atom": 0, "cohesive_energy_eV_per_atom": 5.14, "band_gap_eV": 1.03, "gap_is_direct": false, "least_direct_gap_eV": 1.1, "density_g_per_cm3": 6.1, "volume_Å3_per_atom": 13.1, "magnetic_order": "none", "dimensions_of_bonding": 3, "is_polar": false, "nearest_neighbours_Å": {"Mg–N": 2.14, "Ce–N": 2.36}, "neighbours": {"Ce": "7 N at 2.36 to 2.64 Å, 7 Mg (1 at 3.19, 4 at 3.29 and 2 at 3.35 Å) and 6 Ce (2 at 3.36, 2 at 3.69 and 2 at 3.72 Å)", "Mg": "5 N at 2.14 to 2.33 Å [distorted MgN₅ trigonal bipyramid]", "N1": "2 Mg at 2.14 and 2.20 Å and 4 Ce (2 at 2.36 and 2 at 2.64 Å)", "N2": "3 Mg (2 at 2.16 and 1 at 2.33 Å) and 3 Ce (1 at 2.45 and 2 at 2.49 Å)"}, "shortest_distances_of_other_pairs_Å": {"Mg–Mg": 3.02}, "lowest_mixture_of_other_formulas": [{"formula": "Ce3N4", "space_group": "R-3m", "share_of_atoms": 0.583, "formation_energy_eV_per_atom": -1.582, "structure_is_by_analogy": true}, {"formula": "Mg3N2", "space_group": "Ia-3", "share_of_atoms": 0.417, "formation_energy_eV_per_atom": -0.922, "structure_is_from": "the Materials Project"}], "energy_above_that_mixture_meV_per_atom": -13}, "notes_on_the_results": {"notes": ["Through its 7 N, Ce shares faces with 2 Ce, edges with 4 Ce and 7 Mg, and corners with 4 Ce and 3 Mg. Through its 5 N, Mg shares edges with 7 Ce and 2 Mg, and corners with 3 Ce and 4 Mg (Mg–N–Mg 102 to 172°).", "Another structure of this formula, one built by analogy with a form of CaCeN₂, in space group P4/mmm, lies 44 meV per atom above the crystal.", "Not all of this formula's structures in our list were calculated, and another may lie nearer to the crystal in energy than the one that is 44 meV per atom higher.", "The relaxed crystal is itself among the listed phases, one built by analogy with a form of UNbN₂.", "No moments survive from a start with parallel spins.", "The band gap is indirect, from the zone-boundary point k = (0, 0.5, 0) to Γ. The least direct gap lies at Γ. Here k is in the reciprocal axes of the conventional cell.", "At its size, the gap in r²SCAN is typically 20 to 40% too narrow, by our tests, and can be under half the real one."]}, "run_times": {"relaxation_and_ground_state": ["The learned potential PET-MAD, first guess at the structure, which DFT may not use (16 atoms): 13 s on 4 vCPUs (AMD EPYC).", "r²SCAN single point, 2 runs (16 atoms): 21 s (40 k-points, spin-polarised) and 26 s (210 k-points) on 4 vCPUs (Intel Xeon).", "r²SCAN relaxation (16 atoms, 40 k-points, 7 steps): 33 s on 4 vCPUs (Intel Xeon).", "r²SCAN single point with band energies (16 atoms, 40 k-points, bands at 77 k-points): 13 s on 16 vCPUs (Intel Xeon).", "r²SCAN single point with band energies (16 atoms, 40 k-points, bands at 13 k-points): 15 s on 4 vCPUs (Intel Xeon).", "Together these used 11 vCPU-minutes."]}}